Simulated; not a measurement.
{"material": "amorphous SiO₂/largely crystalline HfO₂ with an oxide layer of 50% Be and 50% Ce", "family": "dipole layers between amorphous silica and largely crystalline hafnia", "design": {"dopant": "Be", "codopant": "Ce", "share": 50}, "added_cations_1e14_per_cm2": {"Be": 3.63, "Ce": 3.63}, "method": "Learned potentials made this structure. NEP89 quenched the two films, and PET-MAD relaxed them, and then, with every mass set to 25 u, melted the middle of the stack at 5000 K, held it at 3200 K for 4.5 ps, cooled it to 1400 K in 9 ps and then to 100 K, and relaxed it. r²SCAN at 500 eV (PAW, Γ point, dipole correction) then relaxed it for up to 12 steps, towards 0.12 eV/Å. Atoms tagged 0 stayed where the potentials put them, and those tagged 2 moved as one body. The undoped stacks' and crystalline oxides' values were calculated beforehand in the DFT code, with the same PAW files. A threshold shift is the vacuum step of a blank, which is the same stack with a layer of HfO₂, less this stack's.", "check_against_measurements": "This method missed its check: for six elements, differences between mean shifts were 0.32 V off, where 0.25 was allowed and predicting no change gives 0.44. That supports a large change's direction, and not its size. The other quantities are unchecked. No measured shift was compared for Be. No measured shift was compared for Ce.", "limits": "There is no silicon channel, gate metal or fixed charge, and the layer was put at the interface by hand. The potentials have no explicit long-range electrostatics. PET-MAD's energies favour large dipoles more than r²SCAN's do, so it probably exaggerates differences between layers. The slab's free faces can set its gap. The melt's height is fixed by an assumed volume for each oxide, which the added thickness mostly repeats.", "note": "This is one small glass. Its step scatters from glass to glass by 0.6 to 1.2 V, depending on the layer, so only the mean of many is a prediction. A state's shares are as the DFT code divides it among the atoms, and another division would give other shares.", "zero_of_the_shifts": "The blank only adds HfO₂ to HfO₂, which should shift nothing, yet its vacuum step lies 0.26 ± 0.05 V from that of the stack with no layer, for an unknown cause. So the zero of these shifts is unsure by about that much, and those from the blank were mostly more negative than the measured ones.", "threshold_shift_of_all_cells_V": {"mean": -0.338, "standard_error": 0.061, "cells": 125, "mean_from_the_stack_with_no_layer": -0.088}, "r2SCAN": {"vacuum_step_hafnia_less_silica_eV": -1.347, "slab_gap_eV": 0.856, "highest_filled_state_shares": {"Si": 0.0, "O": 0.92, "Hf": 0.01, "Be": 0.05, "Ce": 0.02}, "lowest_empty_state_shares": {"Si": 0.0, "O": 0.04, "Hf": 0.0, "Be": 0.0, "Ce": 0.96}, "threshold_shift_V": -1.055, "largest_force_left_eV_per_angstrom": 0.106, "dopants": {"Be": {"effective_coordination_number": 3.25, "oxygen_bond_angstrom": 1.571, "share_of_its_oxygens_on_Si": 0.23, "share_of_its_oxygens_on_Hf": 0.77}, "Ce": {"effective_coordination_number": 4.61, "oxygen_bond_angstrom": 2.203, "share_of_its_oxygens_on_Si": 0.56, "share_of_its_oxygens_on_Hf": 0.5}}, "Si_O_Si_bridges": 41, "oxygens_on_one_Si": 14, "O_O_bonds": 0}, "structure_from_the_learned_potentials": {"cell_angstrom": [10.5, 10.5, 28.0], "elements": "Si O O O O O Si Si Si O O Si O O O O Si O Si O O Si Si O O O Si O O Si O O Si Si O Si O Si O O Si Si Si O O O O O Si O O O O O O O O O Si O O O Si O Si O Si O O O Si O Hf Hf Hf O O O O O O O O O O O O Hf Hf Hf O O Hf Hf Hf O Hf Hf O Hf Hf O O O O O Hf O O O Hf Hf O Hf O O O Hf O Hf O O O O O O O O Hf O O O O O O Hf Hf Hf O Hf O O O O O O Be O O Ce Ce Ce Be O Be O O Be O O Ce O O O", "tags": "11100010111010010101100000010100011110001100100101010010101101101001010122221122211221111112112221212121112211112111221221111222221221212221112211111111111111111111", "positions_angstrom": [[0.532, 5.099, 10.145], [9.46, 5.037, 9.6], [7.942, 9.084, 9.278], [1.648, 9.165, 5.477], [3.771, 7.743, 5.099], [7.476, 1.032, 5.74], [2.206, 10.137, 11.682], [8.667, 5.42, 8.153], [6.465, 1.667, 11.397], [2.082, 0.926, 12.598], [6.428, 3.242, 10.839], [5.131, 8.196, 5.886], [8.227, 6.167, 14.764], [7.151, 5.95, 8.033], [3.136, 3.356, 7.042], [9.612, 4.051, 15.397], [9.757, 3.975, 6.131], [6.928, 3.9, 14.72], [4.71, 3.02, 7.014], [2.821, 10.264, 10.162], [1.624, 4.52, 9.059], [0.182, 9.459, 6.093], [2.316, 7.725, 5.795], [6.136, 0.165, 7.762], [9.752, 8.157, 5.756], [8.655, 4.036, 7.319], [6.038, 0.501, 6.203], [2.984, 5.748, 12.446], [9.465, 2.635, 5.326], [2.726, 4.259, 11.898], [4.958, 1.707, 6.076], [1.26, 6.576, 5.376], [10.224, 6.617, 5.941], [3.965, 9.111, 10.459], [7.287, 0.727, 10.321], [4.934, 2.945, 10.169], [2.622, 10.005, 18.977], [5.891, 5.716, 7.044], [1.317, 1.88, 8.344], [0.708, 3.971, 6.848], [6.702, 10.104, 9.211], [0.648, 3.573, 15.576], [0.189, 0.71, 8.503], [9.818, 6.382, 7.512], [3.474, 9.034, 12.082], [0.458, 9.828, 7.669], [9.933, 0.17, 5.377], [5.456, 9.458, 10.059], [9.016, 1.282, 6.094], [0.803, 6.604, 10.657], [6.062, 6.858, 5.87], [10.375, 0.414, 10.036], [9.345, 1.273, 7.714], [4.539, 5.926, 7.936], [3.615, 7.683, 9.769], [2.402, 7.455, 7.406], [1.826, 4.674, 15.65], [9.585, 5.311, 5.203], [2.285, 1.964, 13.824], [0.868, 2.555, 14.315], [4.741, 8.423, 7.457], [9.316, 7.513, 12.486], [8.134, 4.67, 15.459], [5.104, 2.772, 8.559], [9.151, 7.371, 14.079], [5.697, 9.625, 5.38], [1.774, 3.389, 7.913], [3.724, 3.893, 10.646], [5.662, 4.224, 6.445], [0.926, 9.174, 11.72], [3.788, 7.325, 8.212], [4.857, 1.496, 10.976], [4.287, 4.56, 22.461], [7.787, 9.813, 22.479], [6.036, 1.896, 21.364], [7.787, 0.781, 21.087], [2.66, 4.71, 18.568], [8.281, 8.558, 14.798], [6.038, 8.518, 22.848], [4.288, 3.307, 20.876], [7.79, 8.562, 20.894], [5.91, 7.067, 15.512], [2.454, 7.464, 19.25], [6.034, 5.707, 22.894], [6.033, 0.462, 22.9], [2.612, 7.394, 15.006], [5.882, 9.483, 14.143], [0.742, 3.707, 18.806], [4.21, 8.701, 18.798], [6.106, 0.855, 17.607], [4.262, 10.045, 17.055], [4.287, 0.78, 21.079], [7.537, 0.142, 14.395], [5.963, 6.188, 17.476], [4.286, 9.814, 22.476], [0.786, 0.781, 21.08], [0.786, 4.562, 22.466], [7.766, 3.58, 18.796], [4.289, 8.56, 20.893], [2.276, 6.161, 17.026], [7.785, 4.56, 22.465], [9.152, 10.347, 13.028], [2.536, 0.464, 22.897], [0.847, 0.052, 17.321], [4.396, 2.15, 17.296], [0.489, 5.499, 17.746], [2.538, 7.15, 21.373], [9.533, 3.268, 22.84], [9.671, 2.177, 19.155], [5.993, 9.855, 18.992], [4.316, 3.592, 18.723], [0.854, 8.882, 18.731], [9.54, 8.52, 22.85], [7.777, 8.741, 18.728], [9.396, 4.69, 19.239], [9.325, 0.666, 15.37], [7.787, 6.036, 21.081], [9.536, 1.899, 21.368], [6.169, 1.289, 15.537], [9.538, 7.151, 21.374], [2.538, 5.709, 22.894], [9.502, 9.882, 18.879], [7.628, 7.444, 17.219], [9.596, 7.395, 19.204], [2.488, 2.192, 19.099], [2.538, 3.268, 22.832], [0.782, 3.308, 20.882], [9.538, 0.463, 22.901], [2.537, 1.897, 21.363], [7.786, 3.308, 20.879], [6.02, 4.704, 18.974], [9.536, 5.708, 22.894], [0.788, 6.033, 21.08], [1.145, 7.911, 16.981], [0.787, 8.559, 20.892], [9.442, 0.863, 17.429], [0.786, 9.815, 22.475], [6.037, 7.151, 21.373], [6.035, 3.266, 22.833], [2.643, 0.897, 17.455], [5.985, 7.362, 19.212], [6.042, 2.146, 19.254], [4.288, 6.033, 21.076], [2.537, 8.521, 22.846], [3.14, 3.219, 13.142], [7.666, 4.864, 17.017], [1.107, 8.193, 15.377], [6.864, 1.382, 12.898], [4.69, 4.631, 16.746], [5.036, 3.073, 15.194], [9.23, 9.441, 11.088], [1.407, 7.165, 12.664], [10.216, 10.354, 14.332], [3.116, 1.475, 15.123], [7.406, 7.516, 15.652], [1.118, 4.194, 11.469], [0.147, 7.042, 14.602], [9.831, 6.017, 18.587], [7.708, 10.139, 17.149], [0.706, 2.672, 16.982], [4.395, 8.557, 15.108], [7.788, 2.162, 17.402], [0.922, 9.478, 14.549], [4.129, 7.27, 17.322]]}, "structure_after_r2SCAN": {"cell_angstrom": [10.5, 10.5, 28.0], "elements": "Si O O O O O Si Si Si O O Si O O O O Si O Si O O Si Si O O O Si O O Si O O Si Si O Si O Si O O Si Si Si O O O O O Si O O O O O O O O O Si O O O Si O Si O Si O O O Si O Hf Hf Hf O O O O O O O O O O O O Hf Hf Hf O O Hf Hf Hf O Hf Hf O Hf Hf O O O O O Hf O O O Hf Hf O Hf O O O Hf O Hf O O O O O O O O Hf O O O O O O Hf Hf Hf O Hf O O O O O O Be O O Ce Ce Ce Be O Be O O Be O O Ce O O O", "tags": "11100010111010010101100000010100011110001100100101010010101101101001010122221122211221111112112221212121112211112111221221111222221221212221112211111111111111111111", "positions_angstrom": [[0.487, 5.153, 10.047], [9.413, 5.023, 9.594], [7.82, 9.05, 9.221], [1.648, 9.165, 5.477], [3.771, 7.743, 5.099], [7.476, 1.032, 5.74], [1.994, 10.085, 11.556], [8.667, 5.42, 8.153], [6.497, 1.777, 11.287], [1.85, 0.968, 12.334], [6.437, 3.339, 10.717], [5.131, 8.196, 5.886], [7.81, 6.377, 14.403], [7.151, 5.95, 8.033], [3.136, 3.356, 7.042], [9.086, 4.183, 14.822], [9.757, 3.975, 6.131], [6.417, 4.154, 14.161], [4.71, 3.02, 7.014], [2.68, 10.184, 10.06], [1.609, 4.538, 9.036], [0.182, 9.459, 6.093], [2.316, 7.725, 5.795], [6.136, 0.165, 7.762], [9.752, 8.157, 5.756], [8.655, 4.036, 7.319], [6.038, 0.501, 6.203], [2.974, 5.762, 12.403], [9.465, 2.635, 5.326], [2.666, 4.32, 11.781], [4.958, 1.707, 6.076], [1.26, 6.576, 5.376], [10.224, 6.617, 5.941], [3.882, 9.124, 10.446], [7.26, 0.757, 10.242], [4.922, 3.02, 10.138], [2.203, 10.256, 18.595], [5.891, 5.716, 7.044], [1.317, 1.88, 8.344], [0.708, 3.971, 6.848], [6.622, 10.112, 9.203], [0.129, 3.769, 15.093], [0.189, 0.71, 8.503], [9.818, 6.382, 7.512], [3.345, 9.103, 12.05], [0.458, 9.828, 7.669], [9.933, 0.17, 5.377], [5.367, 9.539, 10.084], [9.016, 1.282, 6.094], [0.744, 6.671, 10.499], [6.062, 6.858, 5.87], [10.425, 0.413, 10.042], [9.345, 1.273, 7.714], [4.539, 5.926, 7.936], [3.628, 7.668, 9.775], [2.402, 7.455, 7.406], [1.228, 4.965, 15.074], [9.585, 5.311, 5.203], [1.897, 2.002, 13.568], [0.475, 2.684, 13.9], [4.741, 8.423, 7.457], [8.897, 7.518, 12.143], [7.625, 4.842, 14.97], [5.104, 2.772, 8.559], [8.725, 7.58, 13.73], [5.697, 9.625, 5.38], [1.774, 3.389, 7.913], [3.689, 3.957, 10.569], [5.662, 4.224, 6.445], [0.796, 9.044, 11.737], [3.788, 7.325, 8.212], [4.861, 1.595, 10.969], [3.802, 4.836, 22.029], [7.302, 10.088, 22.047], [5.552, 2.171, 20.932], [7.302, 1.056, 20.655], [2.151, 4.974, 18.106], [7.797, 8.727, 14.424], [5.553, 8.794, 22.416], [3.803, 3.582, 20.444], [7.305, 8.837, 20.462], [5.436, 7.284, 15.061], [1.995, 7.726, 18.84], [5.55, 5.983, 22.462], [5.548, 0.737, 22.468], [2.166, 7.564, 14.57], [5.496, 9.78, 13.823], [0.241, 4.009, 18.374], [3.748, 8.93, 18.378], [5.628, 1.094, 17.225], [3.848, 10.272, 16.661], [3.802, 1.055, 20.647], [7.244, 0.297, 14.271], [5.45, 6.428, 17.04], [3.801, 10.09, 22.044], [0.301, 1.056, 20.648], [0.302, 4.837, 22.034], [7.257, 3.841, 18.37], [3.804, 8.835, 20.46], [1.8, 6.399, 16.564], [7.3, 4.835, 22.032], [8.971, 10.356, 12.862], [2.052, 0.74, 22.465], [0.384, 0.37, 17.07], [3.956, 2.41, 16.92], [0.005, 5.796, 17.274], [2.053, 7.425, 20.941], [9.048, 3.544, 22.408], [9.2, 2.468, 18.751], [5.57, 10.104, 18.586], [3.803, 3.85, 18.325], [0.401, 9.164, 18.348], [9.055, 8.796, 22.418], [7.304, 8.961, 18.286], [8.876, 4.978, 18.738], [9.018, 0.959, 15.079], [7.302, 6.311, 20.649], [9.051, 2.174, 20.936], [5.708, 1.548, 15.156], [9.053, 7.427, 20.942], [2.054, 5.984, 22.462], [8.975, 10.135, 18.472], [7.157, 7.62, 16.802], [9.129, 7.664, 18.761], [2.013, 2.477, 18.667], [2.053, 3.544, 22.4], [0.297, 3.583, 20.45], [9.053, 0.739, 22.469], [2.052, 2.173, 20.93], [7.301, 3.584, 20.447], [5.516, 4.966, 18.53], [9.052, 5.984, 22.462], [0.303, 6.308, 20.648], [0.794, 8.222, 16.606], [0.302, 8.834, 20.46], [8.991, 1.144, 17.107], [0.302, 10.09, 22.043], [5.552, 7.426, 20.94], [5.55, 3.542, 22.401], [2.212, 1.12, 17.067], [5.502, 7.611, 18.77], [5.558, 2.416, 18.84], [3.803, 6.309, 20.644], [2.052, 8.796, 22.414], [2.906, 3.201, 12.968], [7.1, 5.004, 16.508], [0.726, 8.578, 15.054], [6.945, 1.583, 12.77], [4.125, 4.902, 16.319], [4.588, 3.31, 14.848], [9.125, 9.449, 10.965], [1.185, 6.967, 12.607], [9.964, 10.656, 14.102], [2.649, 1.611, 14.925], [6.94, 7.658, 15.236], [1.04, 4.333, 11.424], [-0.289, 7.48, 14.328], [9.336, 6.302, 18.106], [7.218, 10.364, 16.62], [0.169, 2.99, 16.552], [3.987, 8.841, 14.671], [7.31, 2.382, 17.019], [0.749, 9.961, 14.436], [3.654, 7.515, 16.882]]}, "run_times": ["melt and quench of 2 cells with the learned potential PET-MAD, 64 runs (164 atoms): 2,115 to 5,025 s each on 4 vCPUs (AMD EPYC, Intel Xeon).", "r²SCAN relaxation, 128 runs (164 atoms): 393 to 2,494 s each on 16 vCPUs (AMD EPYC, Intel Xeon).", "HSE06 single point, 4 runs (164 atoms): 397 to 763 s each on 16 vCPUs (AMD EPYC)."]}